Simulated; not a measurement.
{"formula": "YRhSi", "space_group": "P2_1/c", "property": "Bader charges", "method": {"name": "r²SCAN, with Bader's analysis of the density", "program": "our DFT code", "known_error": "In our tests on over 100 crystals, our DFT code's and VASP's mean charges of an element differed by 0.01 e in the median, and by about 0.3 e at most, in perchlorates, where our DFT code's match a calculation with all the electrons."}, "notes": ["A Bader charge is not an oxidation state: in a salt it's usually smaller, and in an alloy it also counts how the atoms share the space.", "Our own script averages the atoms' charges, and gives any maximum of the density on a bond between two like atoms of a non-metal or metalloid to those atoms.", "Electrons between the atoms, as in an electride, count as an atom's unless the density has a maximum there."], "caution": "The crystal's structure or ground state is in some doubt; see the notes after the results.", "values": {"mean_charges_e": {"Y": 1.72, "Rh": -1.47, "Si": -0.26}, "mean_basin_volumes_Å3": {"Y": 15.0, "Rh": 23.0, "Si": 17.6}}, "structure": {"cell": {"a": 5.769, "b": 5.525, "c": 7.671, "beta": 114.49}, "sites": [["Y", "4e", 0.2045, 0.1332, 0.3808], ["Rh", "4e", 0.3861, 0.6041, 0.3021], ["Si", "4e", 0.2258, 0.6295, 0.5404]], "relaxed_in": "r²SCAN", "starting_structure": "a calculated one from the Alexandria database"}, "ground_state": {"method": "r²SCAN", "program": "our DFT code", "energy_above_hull_meV_per_atom": 17, "magnetic_order": "none"}, "notes_on_the_results": {"notes": ["The remaining notes are on the crystal's structure and ground state.", "The crystal lies 17 meV per atom above another structure of this formula, one from the Materials Project in space group Pnma."]}, "run_times": {"this_property": ["Our DFT code, r²SCAN single point with Bader charges (12 atoms, 420 k-points): 15 s on 16 vCPUs (AMD EPYC)."]}}